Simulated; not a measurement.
{"formula": "C12H16B2Mg", "space_group": "P2_1/c", "property": "relaxed structure and formation energy", "method": {"name": "r²SCAN+rVV10", "program": "dft", "known_error": "On molecular and organic crystals with hydrogen in our tests, none with a Hubbard U, it put 14 formation energies 0.1 eV per atom below their measured enthalpies, and made volumes 5% too small, on average. Its competing phases and elements may have used any of our builds. Put on one zero, their energies agreed within 0.13 meV per atom in nine of ten, but about one magnetic run in fifty ended in another state."}, "notes": ["The hull is built from a list of measured and predicted phases of these elements, in the same method. Most of those were relaxed by a learned potential and then loosely by DFT, which in a few left the potential's cell as it was.", "The formation energy leaves out zero-point energy, which matters with so much hydrogen.", "The cohesive energy is relative to free atoms, and not to free molecules.", "An organic compound can lie far above the hull and still keep, since its bonds change only over high barriers.", "The groups are judged by their atoms' distances, and leave out bonds to metals.", "A label such as C1 counts that element's sites, in the structure's order.", "Our list of phases has no other structure of this formula, so none was compared.", "In a crystal of molecules, the gap in r²SCAN+rVV10 was typically 35 to 45% narrower than by G₀W₀ in our tests."], "structure": {"cell": {"a": 6.411, "b": 8.165, "c": 11.44, "beta": 101.41}, "sites": [["Mg", "2a", 0, 0, 0], ["B", "4e", 0.2098, 0.2437, 0.9802], ["C", "4e", 0.0249, 0.7138, 0.0272], ["C", "4e", 0.0709, 0.0532, 0.8043], ["C", "4e", 0.1393, 0.6056, 0.7], ["C", "4e", 0.1847, 0.7207, 0.6168], ["C", "4e", 0.2416, 0.112, 0.8906], ["C", "4e", 0.3954, 0.1851, 0.5795], ["H", "4e", 0.0973, 0.5388, 0.2402], ["H", "4e", 0.078, 0.6293, 0.9655], ["H", "4e", 0.2672, 0.5554, 0.7664], ["H", "4e", 0.35, 0.7556, 0.6222], ["H", "4e", 0.3964, 0.0584, 0.8882], ["H", "4e", 0.372, 0.2158, 0.6693], ["H", "4e", 0.4001, 0.051, 0.5766], ["H", "4e", 0.5531, 0.2299, 0.5722]], "relaxed_in": "r²SCAN+rVV10", "before_relaxation": {"source": "a measured one from the Crystallography Open Database", "space_group": "P2_1/c", "cell": {"a": 6.731, "b": 8.363, "c": 11.622, "beta": 103.8}, "sites": [["Mg", "2a", 0, 0, 0], ["B", "4e", 0.1918, 0.2391, 0.9747], ["C", "4e", 0.0314, 0.7217, 0.0327], ["C", "4e", 0.0496, 0.051, 0.8038], ["C", "4e", 0.1484, 0.6002, 0.7004], ["C", "4e", 0.188, 0.7122, 0.6205], ["C", "4e", 0.217, 0.1104, 0.8884], ["C", "4e", 0.3739, 0.1863, 0.5724], ["H", "4e", 0.069, 0.518, 0.255], ["H", "4e", 0.074, 0.65, 0.981], ["H", "4e", 0.254, 0.556, 0.756], ["H", "4e", 0.329, 0.742, 0.626], ["H", "4e", 0.344, 0.069, 0.89], ["H", "4e", 0.362, 0.202, 0.641], ["H", "4e", 0.4, 0.09, 0.554], ["H", "4e", 0.498, 0.235, 0.579]]}}, "values": {"formation_energy_eV_per_atom": -0.094, "energy_above_hull_meV_per_atom": 109, "cohesive_energy_eV_per_atom": 4.75, "band_gap_eV": 3.41, "gap_is_direct": false, "least_direct_gap_eV": 3.45, "density_g_per_cm3": 1.17, "volume_Å3_per_atom": 9.47, "magnetic_order": "none", "covalent_groups_of_non_metals_per_formula_unit": {"C6H8B": 2}, "dimensions_of_bonding": 0, "is_polar": false, "nearest_neighbours_Å": {"C–H": 1.08, "B–C": 1.53, "Mg–C": 2.36}, "neighbours": {"Mg": "10 C (4 at 2.36, 4 at 2.41 and 2 at 2.44 Å) and 2 B at 2.44 Å", "B": "3 C (2 at 1.53 and 1 at 1.58 Å)", "C1 and C5": "1 H at 1.09 Å, 1 C at 1.40 to 1.41 Å, 1 B at 1.53 Å (C–C–B 121 to 122°) and 1 Mg at 2.36 Å", "C2, C3 and C4": "1 H at 1.08 to 1.09 Å, 2 C at 1.40 to 1.41 Å (C–C–C 120 to 122°) and 1 Mg at 2.41 to 2.44 Å", "C6": "3 H (1 at 1.09 and 2 at 1.10 Å) and 1 B at 1.58 Å", "H1, H2, H3, H4, H5, H6, H7 and H8": "1 C at 1.08 to 1.10 Å"}, "lowest_mixture_of_other_formulas": [{"formula": "CH4", "space_group": "I-43m", "share_of_atoms": 0.645, "formation_energy_eV_per_atom": -0.258, "structure_is_from": "the Materials Project"}, {"formula": "C", "share_of_atoms": 0.194}, {"formula": "MgB2C2", "space_group": "Cmce", "share_of_atoms": 0.161, "formation_energy_eV_per_atom": -0.226, "structure_is_from": "the Materials Project"}], "energy_above_that_mixture_meV_per_atom": 109}, "measured": ["The calculation began from the structure of COD 4321660 (Inorganic Chemistry, 2000, doi:10.1021/ic000575x)."], "notes_on_the_results": {"notes": ["DFT reaches this structure both by itself and after a learned potential has taken the relaxation's first steps. No distortion of lower symmetry was looked for, except any that an order of spins or orbitals brings, so the crystal may be unstable against one.", "Its volume ends 8% smaller than in the measured structure from which it began. The calculation leaves out thermal and zero-point expansion.", "Through its 10 C, Mg shares edges with 2 B. Through its 3 C, B shares an edge with 1 Mg.", "The strongest bonds, judged by their lengths, form separate MgB₂C₁₂H₁₆ groups, and the shortest contact between those is H–H at 2.31 Å. Between atoms other than H it is C–C at 3.55 Å.", "The formation energy is relative to hcp Mg, α-rhombohedral B, graphite and H₂ molecules.", "No moments survive from a start with parallel spins.", "The band gap is indirect, from the zone-boundary point k = (0.5, 0, 0) to a point near k = (0.2, 0, −0.56). The least direct gap lies at the zone-boundary point k = (0.5, 0, 0). Here k is in the reciprocal axes of the conventional cell."]}, "run_times": {"relaxation_and_ground_state": ["The learned potential PET-MAD, first guess at the structure, which DFT may not use (62 atoms): 21 s on 4 vCPUs (Intel Xeon).", "r²SCAN+rVV10 single point, 2 runs (62 atoms, 16 k-points, spin-polarised): 9 to 11 s each on 16 vCPUs (AMD EPYC).", "r²SCAN+rVV10 relaxation, 4 runs (62 atoms): from 10 s (12 k-points, 7 steps) to 26 s (16 k-points, 12 steps) on 16 vCPUs (AMD EPYC), summing to 61 s.", "r²SCAN+rVV10 single point with band energies, 3 runs (62 atoms, 16 k-points): from 6 s (bands at 11 k-points) to 20 s (bands at 70 k-points) on 16 vCPUs (AMD EPYC), summing to 35 s.", "Together these used 32 vCPU-minutes."]}}